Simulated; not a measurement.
{"formula": "Rb2LiDyBr6", "space_group": "Fm-3m", "property": "electronic permittivity and Born charges", "method": {"name": "HSE06 perturbation theory, with the ions held, on the structure from r²SCAN+rVV10", "program": "our DFT code", "known_error": "In our tests of HSE06 on 19 crystals without moments, the electronic permittivity was typically 2% from the measured one, and at worst 35% too low, but no tested crystal had 4f in the core."}, "notes": ["The indices and the reflectance, at normal incidence, hold well below the gap and above the vibrations, and the polarisability is by Clausius and Mossotti's relation.", "Tensors have x along a and y in the plane of a and b, and a Born tensor is that of the atom at its site's listed position, with a row for each direction of the field.", "The remaining notes are on the crystal's structure and ground state.", "Dy is calculated as trivalent, with its 4f electrons held in the core, so their moment and levels are left out. Its PAW file is pslibrary's, regenerated with an added f projector that was set by agreement with VASP.", "The gap in r²SCAN+rVV10 is usually too narrow, but the 4f levels that are left out, above all Pr's and Tb's, can really lie inside a wide gap, and make the real one narrower still."], "caution": "Some of these results are doubtful; see the notes after them.", "values": {"electronic_permittivity": 3.05, "refractive_index": 1.75, "principal_refractive_indices": [1.746, 1.746, 1.746], "birefringence": 0.0, "reflectance_below_the_gap": 0.074, "electronic_polarisability_Å3_per_formula_unit": 30.9, "electronic_permittivity_tensor": [[3.05, 0, 0], [0, 3.05, 0], [0, 0, 3.05]], "born_charges_e": [{"site": "Rb", "mean": 1.3}, {"site": "Li", "mean": 1.46}, {"site": "Dy", "mean": 3.58}, {"site": "Br", "mean": -1.27, "tensor": [[-2.14, 0, 0], [0, -0.84, 0], [0, 0, -0.84]]}]}, "structure": {"cell": {"a": 10.848}, "sites": [["Rb", "8c", 0.25, 0.25, 0.25], ["Li", "4a", 0, 0, 0], ["Dy", "4b", 0.5, 0.5, 0.5], ["Br", "24e", 0.246, 0, 0]], "relaxed_in": "r²SCAN+rVV10", "starting_structure": "a calculated one from the Materials Project"}, "ground_state": {"method": "r²SCAN+rVV10", "program": "our DFT code", "energy_above_hull_meV_per_atom": 11, "magnetic_order_without_4f_moments": "none"}, "notes_on_the_results": {"notes": ["The structure's stability wasn't tested in HSE06. In r²SCAN+rVV10 a vibration at Γ is imaginary, at 30i cm⁻¹."]}, "run_times": {"this_property": ["Our DFT code, HSE06 single point (10 atoms, 2×2×2 k-mesh): 18 s on 16 vCPUs (AMD EPYC).", "Our DFT code, HSE06 DFPT permittivity and Born charges with their ground state (10 atoms, 2×2×2 k-mesh, 2×2×2 k-mesh for the field's response in a reduced basis, 6×6×6 k-mesh for the sum of the electric susceptibility, 2×2×2 k-mesh for the exact exchange in that response): 12 min on 16 vCPUs (Intel Xeon).", "Together these used 3.3 vCPU-hours."]}}